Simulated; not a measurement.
{"formula": "SrMoO4", "space_group": "I4_1/a", "property": "effective masses", "method": {"name": "r²SCAN without spin–orbit coupling or phonons, as the bare bands' conductivity masses, averaged over each edge's carriers at 300 K", "program": "The DFT code and BoltzTraP2 26.3.1"}, "notes": ["A carrier's mass is the harmonic mean over directions.", "The distance to the next band is the least at one k-point, among the states within 0.1 eV of the edge.", "The remaining notes are on the crystal's structure and ground state.", "In a wide-gap oxide of Ti, V, Nb, Ta, Mo or W, the gap in r²SCAN is typically 0 to 15% below the measured edge of absorption, by our tests."], "caution": "Some of these results are doubtful; see the notes after them.", "structure": {"origin_choice": 2, "cell": {"a": 5.411, "c": 11.987}, "sites": [["Sr", "4a", 0, 0.25, 0.125], ["Mo", "4b", 0, 0.25, 0.625], ["O", "16f", 0.138, 0.0137, 0.7065]], "relaxed_in": "r²SCAN", "starting_structure": "a measured one from the Crystallography Open Database"}, "values": {"electron_mass_mₑ": 2.8, "electron_masses_by_direction_mₑ": {"in the ab plane": 2.2, "along c": 6.4}, "electron_density_of_states_mass_mₑ": 3.0, "effective_density_of_conduction_states_at_300_K_per_cm3": 1.3e+20, "conduction_bottom_at": "Γ", "distance_to_the_next_conduction_band_eV": 0.1, "hole_mass_mₑ": 3.6, "hole_masses_by_direction_mₑ": {"in the ab plane": 2.6, "along c": 12}, "hole_density_of_states_mass_mₑ": 6.6, "effective_density_of_valence_states_at_300_K_per_cm3": 4.2e+20, "valence_top_at": "Γ", "distance_to_the_next_valence_band_eV": 0.0}, "ground_state": {"method": "r²SCAN", "program": "dft", "energy_above_hull_meV_per_atom": 0, "magnetic_order": "none"}, "notes_on_the_results": {"notes": ["Two bands meet at the valence top.", "The remaining notes are on the crystal's structure and ground state.", "Learned potentials relaxed some other structures of this formula and put them higher, and DFT didn't calculate them, so one may still be lower."], "on_the_method": {"known_error": "We have no test on bands as narrow as its holes', whose masses depend strongly on the functional, and whose real carriers often hop as small polarons, while in our tests the electrons' masses of 12 semiconductors were 8% off HSE06's."}}, "run_times": {"this_property": ["r²SCAN single point with band energies, 2 runs (12 atoms, 75 k-points): 2 s (bands at 1 k-point) and 4 s (bands at 49 k-points) on 4 vCPUs (AMD EPYC).", "r²SCAN single point with band energies, 4 runs (12 atoms, 75 k-points): from 8 s to 17 s (both of those: bands at 320 k-points) on 16 vCPUs, summing to 48 s.", "BoltzTraP2, band interpolation and Boltzmann transport (12 atoms, 10 bands, 561 irreducible k-points): 12 s on 4 vCPUs (AMD EPYC).", "Together these used 14 vCPU-minutes."]}}